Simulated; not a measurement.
{"formula": "TiTaSi2P2", "space_group": "P4mm", "property": "relaxed structure and formation energy", "method": {"name": "r²SCAN", "program": "dft", "known_error": "On compounds other than oxides and halides in our tests, it missed measured formation enthalpies by 0.06 eV per atom and volumes by 1.6% on average. Its competing phases and elements may have used any of our builds. Put on one zero, their energies agreed within 0.13 meV per atom in nine of ten, but about one magnetic run in fifty ended in another state."}, "notes": ["A learned potential took the relaxation's first steps, and DFT finished it. No distortion of lower symmetry was looked for, except any that an order of spins or orbitals brings, so the crystal may be unstable against one.", "The values with spin–orbit coupling rest on a further run, with no atom moved. All the others leave it out.", "The hull is built from a list of measured and predicted phases of these elements, in the same method. Most of those were relaxed by a learned potential and then loosely by DFT, which in a few left the potential's cell as it was.", "In our tests the cohesive energies of 22 transition metals missed by 0.4 eV per atom on average, and a compound carries its elements' errors in proportion.", "The states at the Fermi level are averaged over about 0.1 eV.", "A label such as P1 counts that element's sites, in the structure's order.", "Our list of phases has no other structure of this formula, so none was compared."], "structure": {"cell": {"a": 3.402, "c": 7.709}, "sites": [["Ti", "1a", 0, 0, 0], ["Ta", "1b", 0.5, 0.5, 0.464], ["Si", "2c", 0.5, 0, 0.734], ["P", "1a", 0, 0, 0.3335], ["P", "1b", 0.5, 0.5, 0.1204]], "relaxed_in": "r²SCAN", "before_relaxation": {"source": "a calculated one from the Open Quantum Materials Database", "space_group": "P4mm", "cell": {"a": 3.407, "c": 7.725}, "sites": [["Ti", "1a", 0, 0, 0], ["Ta", "1b", 0.5, 0.5, 0.4642], ["Si", "2c", 0.5, 0, 0.7352], ["P", "1a", 0, 0, 0.3325], ["P", "1b", 0.5, 0.5, 0.1204]]}}, "values": {"formation_energy_eV_per_atom": -0.697, "energy_above_hull_meV_per_atom": 84, "cohesive_energy_eV_per_atom": 5.49, "band_gap_eV": 0.0, "states_at_fermi_level_per_eV_per_atom": 0.24, "unenhanced_sommerfeld_coefficient_mJ_per_K2_per_mol_of_atoms": 0.58, "density_g_per_cm3": 6.45, "volume_Å3_per_atom": 14.87, "magnetic_order": "none", "formation_energy_with_spin_orbit_eV_per_atom": -0.694, "band_gap_with_spin_orbit_eV": 0.0, "states_at_fermi_level_with_spin_orbit_per_eV_per_atom": 0.25, "dimensions_of_bonding": 3, "is_polar": true, "nearest_neighbours_Å": {"Si–Si": 2.41, "Ti–P": 2.57, "Ta–P": 2.61}, "neighbours": {"Ti": "5 P (1 at 2.57 and 4 at 2.58 Å), 4 Si at 2.66 Å and 4 Ti at 3.40 Å", "Ta": "5 P (4 at 2.61 and 1 at 2.65 Å), 4 Si at 2.69 Å and 4 Ta at 3.40 Å", "Si": "4 Si at 2.41 Å, 2 Ti at 2.66 Å and 2 Ta at 2.69 Å", "P1": "1 Ti at 2.57 Å and 4 Ta at 2.61 Å [PTiTa₄ square pyramid]", "P2": "4 Ti at 2.58 Å and 1 Ta at 2.65 Å [PTi₄Ta square pyramid]"}, "lowest_mixture_of_other_formulas": [{"formula": "TaP", "space_group": "I4_1md", "share_of_atoms": 0.333, "formation_energy_eV_per_atom": -1.028, "structure_is_from": "the Materials Project"}, {"formula": "TiP", "space_group": "P6_3/mmc", "share_of_atoms": 0.333, "formation_energy_eV_per_atom": -1.314, "structure_is_from": "the Materials Project"}, {"formula": "Si", "share_of_atoms": 0.333}], "energy_above_that_mixture_meV_per_atom": 84}, "notes_on_the_results": {"notes": ["Through its 5 P, Ti shares edges with 4 Ti and 4 Ta, and corners with 4 Ti (Ti–P–Ti 138°). Through its 5 P, Ta shares edges with 4 Ti and 4 Ta, and corners with 4 Ta (Ta–P–Ta 135°). That count leaves out Si.", "The formation energy is relative to ω-Ti (lower in r²SCAN than its usual form), bcc Ta, diamond Si and black P (measured enthalpies usually start from red P or else from white P, which lies higher).", "No lower state came from starting with parallel or opposed spins."]}, "run_times": {"relaxation_and_ground_state": ["The learned potential PET-MAD, first guess at the structure, which DFT may not use (6 atoms): 12 s on 4 vCPUs (Intel Xeon).", "r²SCAN single point, 11 runs: from 6 s (6 atoms, 400 k-points, light settings) to 36 s (12 atoms, 200 k-points, spin-polarised, light settings) on 4 vCPUs (Intel Xeon), summing to 3.3 min.", "r²SCAN relaxation (6 atoms, 432 k-points, 7 steps): 12 s on 4 vCPUs (Intel Xeon).", "r²SCAN single point with band energies (6 atoms, 486 k-points, bands at 228 k-points): 15 s on 4 vCPUs (Intel Xeon).", "r²SCAN single point with density of states (6 atoms, 216 k-points, 1,728-point k-mesh for the density of states): 11 s on 4 vCPUs (Intel Xeon).", "r²SCAN+SOC single point with density of states (6 atoms, 216 k-points, 1,728-point k-mesh for the density of states): 13 s on 16 vCPUs (Intel Xeon).", "Together these used 20 vCPU-minutes."]}}